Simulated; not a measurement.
{"series": "P in place of As at the dislocations of BAs", "what_changes": "the dislocation", "about": "These values are gathered from the members' own records, and the series may have further members that aren't given here. A pair of members is compared in the methods that have both. The methods disagree on it if two put it in opposite orders, each by more than any stated margin, and it's otherwise too close to tell if one is within that margin. Signs are counted likewise. A percentage is null where the mean size is within the margin. Agreement between methods doesn't show that they're right.", "quantities": [{"quantity": "the binding energy at the best place found, with the Fermi level at mid-gap unless a note says otherwise, in eV (positive for attraction)", "methods_and_checks": ["Plane-wave PAW DFT, on periodic arrays of dislocations 1 to 4 nm apart. r²SCAN relaxed the structures, and the other methods are single points. This kind of calculation missed its small check against measurements. In Si, r²SCAN binds neutral O 44% and neutral B 90% more strongly than measured, and neutral Au 53% more weakly, though measurements average over sites. A weaker check of sites, mostly against images of nitride alloys, passed with 9 of 10: in eight cases in GaN, AlN and diamond (four from one experiment) r²SCAN puts the solute on the observed side of the core, as its size alone would, and in GaN it picks the dislocation that gathers more Al, but not the one that gathers more Mg. Binding energies in other hosts, and the charge levels, are unchecked."], "members": [{"member": "90° Shockley partial (As core; double period)", "note": "Its Fermi level is 15% of the way up the gap. Its record lists doubts.", "r²SCAN": 0.24, "HSE06": 0.25, "dielectric-dependent r²SCAN hybrid": 0.25}, {"member": "90° Shockley partial (B core; double period)", "note": "In r²SCAN the clean cell would itself take up charge at that Fermi level, so the neutral line isn't the true reference there.", "r²SCAN": 0.21, "HSE06": 0.21, "dielectric-dependent r²SCAN hybrid": 0.21}, {"member": "30° Shockley partial (As core)", "note": "In r²SCAN the clean cell would itself take up charge at that Fermi level, so the neutral line isn't the true reference there.", "r²SCAN": 0.17, "HSE06": 0.18, "dielectric-dependent r²SCAN hybrid": 0.18}, {"member": "30° Shockley partial (B core)", "note": "In r²SCAN the clean cell would itself take up charge at that Fermi level, so the neutral line isn't the true reference there.", "r²SCAN": 0.17, "HSE06": 0.17, "dielectric-dependent r²SCAN hybrid": 0.17}], "agreement": {"margin": 0.03, "all methods": {"on_each_member's_sign": {"agree": 4, "disagree": 0}, "on_each_pair's_order": {"agree": 3, "disagree": 0, "too_close_to_tell": 3}}, "HSE06 against r²SCAN": {"on_each_member's_sign": {"agree": 4, "disagree": 0}, "on_each_pair's_order": {"agree": 3, "disagree": 0, "too_close_to_tell": 3}, "mean_difference": 0.005, "mean_absolute_difference_as_percent_of_the_mean_size": 2.5, "mean_absolute_difference_in_changes_between_members_as_percent_of_their_mean_size": 16.0}, "dielectric-dependent r²SCAN hybrid against r²SCAN": {"on_each_member's_sign": {"agree": 4, "disagree": 0}, "on_each_pair's_order": {"agree": 3, "disagree": 0, "too_close_to_tell": 3}, "mean_difference": 0.005, "mean_absolute_difference_as_percent_of_the_mean_size": 2.5, "mean_absolute_difference_in_changes_between_members_as_percent_of_their_mean_size": 16.0}}}]}